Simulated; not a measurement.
{"material": "P6₃/mmc NiSb(10-10) on P-6m2 TaN(11-20)", "family": "joints between two conductors", "design": {"substrate": "TaN P-6m2", "film": "NiSb", "fit": 1}, "method": "One abrupt interface between two stoichiometric slabs in vacuum, at 0 K, with the film strained to the substrate. Indices are on the axes of each space group's standard setting. Each crystal was relaxed beforehand in r²SCAN+rVV10 in VASP. The learned potential PET-MAD ranked its faces and endings, and with D3 chose the arrangement, and but for magnetic metals and some other magnets set the film's thinning and inner displacements and each slab's far face, which DFT holds as they are. r²SCAN+rVV10 in our DFT code (PAW, 480 eV, dipole correction) relaxed up to 6 Å on each side of the interface, and the same atoms of each slab alone, for up to three pairs of endings. The values are those of the pair with the highest work of separation less the cost of its two cuts, which is the potential's less what the bare slabs gain in DFT.", "check_against_measurements": {"summary": "The works were compared with published values for 30 pairs. The 6 pairs of solid elements, whose values rest on estimated surface energies, were 0.27 J/m² off (root mean square), but the 24 of a metal on a carbide, nitride or boride, mostly measured as liquid drops and then raised by 28% (the median by which the solid metals' calculated surface energies exceed their liquids' measured surface tensions), were 1.3 J/m² too high on average, and their differences hardly beat predicting none (1.15 against 1.26 J/m²). The work functions of 41 faces, nearly all of elements, were 0.31 eV off, and 0.11 eV too low on average. Works between other compounds, and the distance, are unchecked. About a fifth of the library was added after this comparison: most of its magnets, ordered alloys and semimetals, every crystal of over 24 atoms, and those with Pr, Nd or a noble gas.", "properties": {"work of separation": {"bar": "missed, with an error in a change of 1.18 J/m², against a bar of 0.45 and 1.44 for predicting no change", "least_change_taken_as_resolved": "1.45 J/m²"}, "contact potential": {"bar": "missed, with an error in a change of 0.41 eV, against a bar of 0.30 and 0.82 for predicting no change", "least_change_taken_as_resolved": "0.45 eV"}}}, "warnings": ["Nothing tests how far the two crystals would react in time, or whether this interface could be grown. Other faces, endings or oxygen contents can give very different values."], "substrate": {"formula": "TaN", "space_group": "P-6m2", "lattice_lengths_A": [2.931, 2.931, 2.881], "face": "(11-20)", "cells_in_the_ending": 1, "outer_planes_before_relaxing": "TaN, TaN at 1.5 Å, TaN at 2.9 Å", "on_the_relaxed_bare_face": "each element's outermost atom lies at a depth of 0.0 Å for Ta and 0.1 Å for N", "bare_work_function_eV": 4.7}, "film": {"formula": "NiSb", "space_group": "P6_3/mmc", "lattice_lengths_A": [3.915, 3.915, 5.102], "face": "(10-10)", "cells_in_the_ending": 1, "outer_planes_before_relaxing": "Sb, Ni₂ at 1.1 Å, Sb at 2.3 Å", "on_the_relaxed_bare_face": "each element's outermost atom lies at a depth of 0.0 Å for Sb and 1.2 Å for Ni", "note": "The lattice lengths are the unstrained crystal's, and the bare levels the strained film's.", "bare_work_function_eV": 4.74}, "fit": "3 cells of NiSb(10-10) on 4 of TaN(11-20), with [0001] along [1-100], in 58.5 Å² and 112 atoms; the film is strained by −0.5% and −1.9% in the plane and +1.2% along its normal", "values": {"work_of_separation_J_per_m2": 2.66, "shortest_distance_across_A": 2.29, "contact_potential_eV": 0.03}, "standard_errors": {}, "definitions": {"work_of_separation_J_per_m2": "The energy to part the interface into two relaxed slabs, with the film still strained.", "shortest_distance_across_A": "The shortest distance between an atom of the substrate and one of the film.", "contact_potential_eV": "The film's work function less the substrate's, on the bare faces that join."}, "search": ["the learned potential PET-MAD, with D3's dispersion, relaxed 32 placings, and has a work of separation of 2.83 J/m² for this one", "TaN ends, before relaxing and in one cell of its face, in TaN, TaN at 1.5 Å, TaN at 2.9 Å", "NiSb ends, before relaxing and in one cell of its face, in Sb, Ni₂ at 1.1 Å, Sb at 2.3 Å"], "other_endings": [], "bonding": "shortest distance across 2.29 Å (Sb–N, the film's atom first); contacts within 1.17 times their covalent radii and 0.7 Å of both atoms' shortest: Sb–N 3.4 per nm² at 2.29 Å, Ni–Ta 13.7 per nm² at 2.70–3.36 Å, Sb–Ta 8.5 per nm² at 2.75–3.27 Å", "structure": {"cell_A": [[0.0, 5.076, 0.0], [-11.523, 0.0, 0.0], [0.0, 0.0, 38.4]], "symbols": "Ta N Ta N Ta N Ta N Ta N Ta N Ta N Ta N Ta N Ta N Ta N Ta N Ta N Ta N Ta N Ta N Ta N Ta N Ta N Ta N Ta N Ta N Ta N Ta N Ta N Ta N Ta N Ta N Ta N Ta N Ta N Ta N Sb Ni Ni Sb Sb Ni Ni Sb Sb Ni Ni Sb Sb Ni Ni Sb Sb Ni Ni Sb Sb Ni Ni Sb Sb Ni Ni Sb Sb Ni Ni Sb Sb Ni Ni Sb Sb Ni Ni Sb Sb Ni Ni Sb Sb Ni Ni Sb", "substrate_atoms": 64, "positions_from_the_learned_potential_A": [[-8.64, 2.41, 7.14], [-7.2, 0.94, 7.19], [-8.64, 0.01, 8.47], [-7.2, 3.38, 8.49], [-8.64, 2.54, 9.98], [-7.2, 0.84, 10.0], [-8.64, 0.0, 11.44], [-7.2, 3.39, 11.44], [-8.64, 2.54, 12.91], [-7.2, 0.85, 12.9], [-8.64, 5.08, 14.36], [-7.2, 3.39, 14.34], [-8.65, 2.54, 15.84], [-7.2, 0.83, 15.83], [-8.66, 4.98, 17.27], [-7.2, 3.47, 17.15], [-5.76, 2.41, 7.14], [-4.32, 0.94, 7.19], [-5.76, 0.01, 8.47], [-4.32, 3.38, 8.49], [-5.76, 2.54, 9.98], [-4.32, 0.84, 10.0], [-5.76, 0.0, 11.44], [-4.32, 3.39, 11.44], [-5.76, 2.54, 12.91], [-4.32, 0.85, 12.9], [-5.76, 0.0, 14.37], [-4.32, 3.39, 14.34], [-5.76, 2.55, 15.85], [-4.33, 0.83, 15.83], [-5.76, 5.03, 17.33], [-4.32, 3.47, 17.15], [-2.88, 2.41, 7.14], [-1.44, 0.94, 7.19], [-2.88, 0.01, 8.47], [-1.44, 3.38, 8.49], [-2.88, 2.54, 9.98], [-1.44, 0.84, 10.0], [-2.88, 0.0, 11.44], [-1.44, 3.39, 11.44], [-2.88, 2.54, 12.91], [-1.44, 0.85, 12.91], [-2.88, 0.0, 14.36], [-1.44, 3.38, 14.34], [-2.87, 2.54, 15.84], [-1.45, 0.82, 15.86], [-2.86, 4.98, 17.27], [-1.46, 3.45, 17.09], [-11.52, 2.41, 7.14], [-10.08, 0.94, 7.19], [-11.52, 0.01, 8.47], [-10.08, 3.38, 8.49], [-11.52, 2.54, 9.98], [-10.08, 0.84, 10.0], [-11.52, 0.0, 11.44], [-10.08, 3.39, 11.44], [-11.52, 2.54, 12.91], [-10.09, 0.85, 12.91], [-11.52, 0.0, 14.38], [-10.09, 3.38, 14.34], [-11.52, 2.53, 15.86], [-10.08, 0.82, 15.86], [-0.0, 4.96, 17.31], [-10.06, 3.45, 17.09], [-1.91, 4.53, 31.26], [-3.84, 3.29, 30.05], [-3.84, 0.69, 30.05], [-5.76, 1.99, 29.08], [-3.84, 4.53, 27.85], [-5.76, 3.25, 26.74], [-5.76, 0.73, 26.74], [-3.84, 1.99, 25.59], [-1.91, 4.53, 24.48], [-3.82, 3.26, 23.34], [-3.82, 0.73, 23.34], [-5.76, 1.98, 22.23], [-3.81, 4.58, 21.07], [-1.95, 3.3, 20.0], [-1.85, 0.67, 19.71], [-3.88, 2.01, 18.89], [-5.75, 4.53, 31.26], [-7.68, 3.29, 30.05], [-7.68, 0.69, 30.05], [-9.6, 1.99, 29.08], [-7.68, 4.53, 27.85], [-9.6, 3.25, 26.74], [-9.6, 0.73, 26.74], [-7.68, 1.99, 25.59], [-5.76, 4.53, 24.48], [-7.69, 3.26, 23.34], [-7.69, 0.73, 23.34], [-9.61, 1.97, 22.15], [-7.7, 4.58, 21.07], [-5.76, 3.28, 20.09], [-5.76, 0.7, 19.9], [-7.64, 2.01, 18.89], [-9.6, 4.53, 31.26], [-11.52, 3.29, 30.05], [-11.52, 0.69, 30.05], [-1.92, 1.99, 29.08], [-11.52, 4.53, 27.85], [-1.92, 3.25, 26.74], [-1.91, 0.73, 26.74], [-11.52, 1.99, 25.59], [-9.6, 4.53, 24.48], [-11.52, 3.26, 23.33], [-11.52, 0.73, 23.34], [-1.91, 1.97, 22.15], [-11.52, 4.57, 21.08], [-9.57, 3.3, 20.0], [-9.67, 0.67, 19.7], [-11.52, 2.13, 18.89]], "relaxed_positions_A": [[-8.64, 2.41, 7.14], [-7.2, 0.94, 7.19], [-8.64, 0.01, 8.47], [-7.2, 3.38, 8.49], [-8.64, 2.54, 9.98], [-7.2, 0.84, 10.0], [-8.64, 0.0, 11.44], [-7.2, 3.39, 11.44], [-8.64, 2.54, 12.91], [-7.2, 0.85, 12.91], [-8.64, 5.08, 14.37], [-7.2, 3.39, 14.37], [-8.65, 2.55, 15.86], [-7.19, 0.86, 15.84], [-8.66, 5.01, 17.28], [-7.21, 3.52, 17.16], [-5.76, 2.41, 7.14], [-4.32, 0.94, 7.19], [-5.76, 0.01, 8.47], [-4.32, 3.38, 8.49], [-5.76, 2.54, 9.98], [-4.32, 0.84, 10.0], [-5.76, 0.0, 11.44], [-4.32, 3.39, 11.44], [-5.76, 2.55, 12.92], [-4.32, 0.85, 12.91], [-5.76, 0.01, 14.38], [-4.32, 3.39, 14.37], [-5.76, 2.55, 15.86], [-4.33, 0.86, 15.84], [-5.76, 5.07, 17.34], [-4.32, 3.52, 17.16], [-2.88, 2.41, 7.14], [-1.44, 0.94, 7.19], [-2.88, 0.01, 8.47], [-1.44, 3.38, 8.49], [-2.88, 2.54, 9.98], [-1.44, 0.84, 10.0], [-2.88, 0.0, 11.44], [-1.44, 3.39, 11.44], [-2.88, 2.54, 12.91], [-1.44, 0.85, 12.91], [-2.88, 0.01, 14.37], [-1.44, 3.38, 14.36], [-2.87, 2.55, 15.86], [-1.44, 0.85, 15.86], [-2.86, 5.01, 17.28], [-1.45, 3.48, 17.09], [-11.52, 2.41, 7.14], [-10.08, 0.94, 7.19], [-11.52, 0.01, 8.47], [-10.08, 3.38, 8.49], [-11.52, 2.54, 9.98], [-10.08, 0.84, 10.0], [-11.52, 0.0, 11.44], [-10.08, 3.39, 11.44], [-11.52, 2.54, 12.91], [-10.08, 0.85, 12.91], [-11.52, 0.01, 14.38], [-10.08, 3.38, 14.36], [-11.52, 2.54, 15.86], [-10.08, 0.85, 15.86], [0.0, 4.97, 17.31], [-10.07, 3.48, 17.09], [-1.91, 4.51, 31.31], [-3.84, 3.27, 30.11], [-3.84, 0.68, 30.11], [-5.76, 1.98, 29.14], [-3.84, 4.51, 27.9], [-5.76, 3.24, 26.79], [-5.76, 0.71, 26.79], [-3.84, 1.98, 25.64], [-1.92, 4.51, 24.54], [-3.81, 3.26, 23.35], [-3.84, 0.72, 23.4], [-5.76, 1.99, 22.26], [-3.82, 4.6, 21.1], [-1.96, 3.3, 20.03], [-1.85, 0.69, 19.75], [-3.88, 2.02, 18.85], [-5.76, 4.51, 31.31], [-7.68, 3.27, 30.11], [-7.68, 0.68, 30.11], [-9.6, 1.98, 29.14], [-7.68, 4.51, 27.9], [-9.6, 3.24, 26.79], [-9.6, 0.71, 26.79], [-7.68, 1.98, 25.64], [-5.76, 4.51, 24.54], [-7.7, 3.26, 23.35], [-7.68, 0.72, 23.4], [-9.6, 1.95, 22.18], [-7.69, 4.6, 21.1], [-5.76, 3.28, 20.1], [-5.76, 0.73, 19.94], [-7.64, 2.02, 18.84], [-9.6, 4.51, 31.31], [-11.52, 3.27, 30.11], [-11.52, 0.68, 30.11], [-1.92, 1.98, 29.14], [-11.52, 4.51, 27.9], [-1.92, 3.24, 26.79], [-1.92, 0.71, 26.79], [-11.52, 1.98, 25.64], [-9.6, 4.51, 24.54], [-11.52, 3.23, 23.35], [-11.52, 0.71, 23.39], [-1.92, 1.95, 22.17], [-11.52, 4.56, 21.12], [-9.55, 3.3, 20.03], [-9.67, 0.69, 19.75], [-11.52, 2.12, 18.92]], "largest_force_eV_per_A": 0.022}, "run_times": ["structure search with the learned potential PET-MAD and D3 (112 atoms): 207 s on 16 vCPUs (AMD EPYC).", "r²SCAN+rVV10 relaxation of a slab in our DFT code, 3 runs (48 to 112 atoms): 72 to 331 s each on 16 vCPUs (Intel Xeon).", "r²SCAN+rVV10 single point of a slab in our DFT code, 3 runs (48 to 112 atoms): 73 to 407 s each on 16 vCPUs (Intel Xeon)."]}